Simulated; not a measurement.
{"formula": "K3SmAc2Te6", "space_group": "C2/m", "property": "relaxed structure and formation energy", "method": {"name": "r²SCAN+rVV10", "program": "our DFT code", "known_error": "On compounds with a large volume per atom in our tests, it missed measured formation enthalpies by 0.06 eV per atom and volumes by 1.7% on average."}, "notes": ["A learned potential took the relaxation's first steps, and DFT finished it. No distortion of lower symmetry was looked for, except any that an order of spins or orbitals brings, so the crystal may be unstable against one.", "The values with spin–orbit coupling rest on a further run, with no atom moved. All the others leave it out. In our tests on six compounds, our DFT code and VASP differed by 0.01 eV per atom on average in the coupling's effect on the formation energy.", "The hull is built from a list of measured and predicted phases of these elements, in the same method. Most of those were relaxed by a learned potential and then loosely by DFT, which in a few left the potential's cell as it was.", "A label such as K1 counts that element's sites, in the structure's order.", "The formation energy is relative to bcc K, rhombohedral Sm, fcc Ac and trigonal Te.", "Our list of phases has no other structure of this formula, so none was compared.", "Sm is calculated as trivalent, with its 4f electrons held in the core, so their moment and levels are left out. Its PAW file is pslibrary's, regenerated with an added f projector that was set by agreement with VASP.", "Holding 4f in the core leaves false steps in formation energy from one lanthanide to the next. The energy above the hull mostly cancels these steps. A frozen 4f shell overstates the lanthanides' contraction. In our r²SCAN tests against measured cells, insulators' volumes were typically 2% too large with Pr or Nd and 1 to 2% too small with Dy to Tm, against 0.5% too large with Y, La or Lu. Sm's empty 4f level may really lie below the conduction band, and narrow the gap.", "Actinium has no stable isotope, so this crystal is radioactive.", "The gap in r²SCAN+rVV10 is typically 20 to 30% too narrow, by our tests.", "With spin–orbit coupling a gap in r²SCAN+rVV10 is usually too narrow, so it needn't be nearer the real one than the gap without.", "Its values with spin–orbit coupling are our DFT code's without it, plus the changes that VASP finds in r²SCAN, since our DFT code can't add it with our PAW files that hold 4f electrons in the core."], "values": {"formation_energy_eV_per_atom": -1.722, "energy_above_hull_meV_per_atom": 9, "band_gap_eV": 1.92, "gap_is_direct": false, "least_direct_gap_eV": 2.05, "density_g_per_cm3": 5.25, "volume_Å3_per_atom": 39.22, "magnetic_order_without_4f_moments": "none", "formation_energy_with_spin_orbit_eV_per_atom": -1.702, "band_gap_with_spin_orbit_eV": 1.64, "least_direct_gap_with_spin_orbit_eV": 1.78, "dimensions_of_bonding": 3, "is_polar": false, "nearest_neighbours_Å": {"Sm–Te": 3.17, "Ac–Te": 3.3, "K–Te": 3.49}, "neighbours": {"K1": "6 Te (2 at 3.51 and 4 at 3.62 Å) [KTe₆ octahedron, angles 82 to 98°]", "K2": "6 Te (2 at 3.49, 3 at 3.50 and 1 at 3.59 Å) [KTe₆ octahedron, angles 80 to 97°]", "Sm": "6 Te (2 at 3.17 and 4 at 3.20 Å) [SmTe₆ octahedron, angles 85 to 95°]", "Ac": "6 Te at 3.30 to 3.35 Å [AcTe₆ octahedron, angles 86 to 94°]", "Te1": "1 Sm at 3.17 Å, 2 Ac at 3.31 Å and 3 K (2 at 3.49 and 1 at 3.59 Å)", "Te2": "3 Ac (2 at 3.33 and 1 at 3.35 Å) and 3 K (2 at 3.50 and 1 at 3.51 Å)", "Te3": "2 Sm at 3.20 Å, 1 Ac at 3.30 Å and 3 K (1 at 3.50 and 2 at 3.62 Å)"}, "lowest_mixture_of_other_formulas": [{"formula": "KAcTe2", "space_group": "R-3m", "share_of_atoms": 0.667, "formation_energy_eV_per_atom": -1.76, "structure_is_by_analogy": true}, {"formula": "KSmTe2", "space_group": "R-3m", "share_of_atoms": 0.333, "formation_energy_eV_per_atom": -1.673, "structure_is_from": "the Materials Project"}], "energy_above_that_mixture_meV_per_atom": 9}, "structure": {"cell": {"a": 21.184, "b": 4.722, "c": 9.786, "beta": 105.99}, "sites": [["K", "2a", 0, 0, 0], ["K", "4i", 0.3316, 0, 0.6652], ["Sm", "2c", 0, 0, 0.5], ["Ac", "4i", 0.3359, 0, 0.1704], ["Te", "4i", 0.1556, 0, 0.588], ["Te", "4i", 0.1716, 0, 0.0729], ["Te", "4i", 0.498, 0, 0.2787]], "relaxed_in": "r²SCAN+rVV10", "before_relaxation": {"source": "a calculated one from the Alexandria database", "space_group": "C2/m", "cell": {"a": 21.498, "b": 4.752, "c": 9.945, "beta": 106.7}, "sites": [["K", "2a", 0, 0, 0], ["K", "4i", 0.3324, 0, 0.6662], ["Sm", "2c", 0, 0, 0.5], ["Ac", "4i", 0.3358, 0, 0.1708], ["Te", "4i", 0.1548, 0, 0.5902], ["Te", "4i", 0.1725, 0, 0.0698], ["Te", "4i", 0.4968, 0, 0.2803]]}}, "notes_on_the_results": {"notes": ["Through its 6 Te, Sm shares edges with 2 Sm and 4 Ac. Through its 6 Te, Ac shares edges with 2 Sm and 4 Ac. That count leaves out K.", "No moments survive from a start with parallel spins.", "The band gap is indirect, from Γ to the zone-boundary point k = (1, 0, 0). The least direct gap lies at a point near k = (0.44, 0, 0). Here k is in the reciprocal axes of the conventional cell.", "In VASP's r²SCAN, the gap with spin–orbit coupling is 1.68 eV, against 1.96 eV without it. Its band edges weren't searched for again with spin–orbit coupling, so its gap with that may be too wide."]}, "run_times": {"relaxation_and_ground_state": ["The learned potential PET-OMat, first guess at the structure, which DFT may not use (12 atoms): 8 s on 4 vCPUs (AMD EPYC).", "Our DFT code, r²SCAN+rVV10 single point (12 atoms, 24 k-points, spin-polarised): 97 s on 4 vCPUs (Intel Xeon).", "Our DFT code, r²SCAN+rVV10 relaxation, 2 runs (12 atoms): 53 s (24 k-points, 9 steps) and 62 s (96 k-points, 2 steps) on 16 vCPUs.", "Our DFT code, r²SCAN+rVV10 single point with band energies, 2 runs (12 atoms, 24 k-points): 33 s (bands at 54 k-points) and 37 s (bands at 74 k-points) on 16 vCPUs (Intel Xeon)."]}}